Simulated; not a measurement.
{"formula": "YSbF8", "space_group": "P2_1/m", "property": "Seebeck coefficient against doping and temperature", "of": {"carriers": "electrons"}, "method": {"name": "Boltzmann equation at a constant relaxation time, on r²SCAN's bands with spin–orbit coupling", "program": "The DFT code and BoltzTraP2 26.3.1", "known_error": "In our only tests with gaps over 1 eV in r²SCAN, on three oxides and TiCoSb, whose gaps reach 2.2 eV, it fell short of all 14 measured coefficients, typically by a third."}, "notes": ["BoltzTraP2 interpolated the bands from 90 k-points that symmetry leaves distinct, and misses further points near the edges by about 1 meV.", "Each mass is that of one parabolic band with as many electrons and the same conductivity or Seebeck coefficient.", "The values without an axis are for grains of all orientations side by side. In so low a symmetry the axes are the conductivity's principal ones, which are found anew at each doping and temperature.", "While one sign of carrier conducts, the coefficient depends on how the relaxation time changes with energy, and not on its length. The second set of values has scattering in proportion to the density of states, which in doped crystals missed measurements by more, nearly always falling short, and sometimes had the wrong sign.", "The highest power factor is sought among the dopings of 10¹⁷ to 10²¹ per cm³ that give the coefficient the carriers' own sign, and leave the Fermi level within 0.5 eV of the gap.", "Doping only moves the Fermi level in the static crystal's bands, which is crude at 10²¹ per cm³. Phonon drag and polarons are left out, and whether the crystal can be so doped or so heated isn't calculated.", "The remaining notes are on the crystal's structure and ground state.", "The gap of a halide in r²SCAN is typically 25 to 35% too narrow, by our tests."], "structure": {"cell": {"a": 6.247, "b": 6.484, "c": 6.937, "beta": 105.78}, "sites": [["Y", "2e", 0.0824, 0.25, 0.4239], ["Sb", "2e", 0.698, 0.25, 0.8095], ["F", "2e", 0.459, 0.25, 0.9197], ["F", "2e", 0.4968, 0.25, 0.5494], ["F", "2e", 0.887, 0.25, 0.0783], ["F", "2e", 0.9689, 0.25, 0.733], ["F", "4f", 0.1949, 0.5294, 0.5999], ["F", "4f", 0.2749, 0.0414, 0.2087]], "relaxed_in": "r²SCAN", "starting_structure": "a guess, made by putting other elements into another crystal's structure, and relaxing or resizing it with learned potentials"}, "values": {"net_doping_per_cm3": [1e+18, 1e+19, 1e+20, 1e+21], "seebeck_coefficient_microvolt_per_K": {"300 K": [-484, -289, -117, -31], "600 K": [-576, -378, -191, -58], "900 K": [-630, -432, -240, -80]}, "seebeck_coefficient_with_scattering_by_density_of_states_microvolt_per_K": {"300 K": [-431, -239, -80, -9], "600 K": [-521, -324, -141, -17], "900 K": [-572, -374, -183, -29]}, "seebeck_coefficient_by_axis_microvolt_per_K": {"best conducting": {"300 K": [-485, -290, -118, -32], "600 K": [-578, -381, -193, -64], "900 K": [-634, -437, -245, -92]}, "second": {"300 K": [-484, -288, -117, -30], "600 K": [-575, -378, -191, -55], "900 K": [-628, -430, -238, -74]}, "third": {"300 K": [-482, -287, -116, -29], "600 K": [-573, -375, -188, -50], "900 K": [-624, -426, -233, -68]}}, "conductivity_over_relaxation_time_1e18_per_ohm_m_s": {"300 K": [0.03, 0.3, 2.8, 22], "600 K": [0.028, 0.28, 2.7, 21], "900 K": [0.025, 0.25, 2.5, 19]}, "conductivity_over_relaxation_time_by_axis_1e18_per_ohm_m_s": {"best conducting": {"300 K": [0.036, 0.36, 3.4, 27], "600 K": [0.034, 0.34, 3.3, 27], "900 K": [0.032, 0.31, 3.1, 25]}, "second": {"300 K": [0.03, 0.3, 2.9, 22], "600 K": [0.028, 0.28, 2.7, 21], "900 K": [0.026, 0.26, 2.5, 19]}, "third": {"300 K": [0.023, 0.23, 2.2, 16], "600 K": [0.021, 0.21, 2.0, 15], "900 K": [0.019, 0.19, 1.8, 13]}}, "fermi_level_above_the_conduction_band_bottom_eV": {"300 K": [-0.08, -0.02, 0.07, 0.33], "600 K": [-0.22, -0.1, 0.04, 0.32], "900 K": [-0.38, -0.2, 0.0, 0.3]}, "conductivity_mass_in_electron_masses": {"300 K": [0.95, 0.95, 0.99, 1.3], "600 K": [1.0, 1.0, 1.1, 1.3], "900 K": [1.1, 1.1, 1.1, 1.5]}, "seebeck_mass_in_electron_masses": {"300 K": [0.93, 0.93, 0.94, 1.0], "600 K": [0.95, 0.95, 0.96, 0.98], "900 K": [0.96, 0.96, 0.96, 0.93]}, "highest_power_factor_over_relaxation_time_1e10_W_per_m_K2_s": {"300 K": 3.9, "600 K": 10, "900 K": 17}, "doping_at_that_power_factor_per_cm3": {"300 K": 7e+19, "600 K": 2e+20, "900 K": 3e+20}, "seebeck_coefficient_at_that_power_factor_microvolt_per_K": {"300 K": -137, "600 K": -140, "900 K": -153}, "gap_of_these_bands_eV": 4.78}, "ground_state": {"method": "r²SCAN", "program": "dft", "energy_above_hull_meV_per_atom": 0, "magnetic_order": "none"}, "notes_on_the_results": {"notes": ["The bands have a gap of 4.78 eV, against a gap of 4.77 eV without spin–orbit coupling.", "Within 0.3 eV of their bottom, the conduction bands have minima at Γ (one valley)."]}, "run_times": {"this_property": ["r²SCAN+SOC single point with band energies, 2 runs (20 atoms, 36 k-points): 36 s (bands at 48 k-points) and 47 s (bands at 70 k-points) on 16 vCPUs (Intel Xeon).", "BoltzTraP2, band interpolation and Boltzmann transport (20 atoms, 12 bands, 90 irreducible k-points): 4 s on 4 vCPUs (AMD EPYC).", "BoltzTraP2, band interpolation and search for valleys (20 atoms, 12 bands, 90 irreducible k-points): 2 s on 4 vCPUs (AMD EPYC).", "Together these used 23 vCPU-minutes."]}}